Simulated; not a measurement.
{"formula": "BaVN2", "space_group": "Cmce", "property": "band gap under pressure", "method": {"name": "r²SCAN, from cells of slightly less and more volume with the shape and atoms relaxed, at 0 K", "program": "dft", "known_error": "In our tests of r²SCAN on nine mostly stiff crystals without moments, the gap's dE/d ln V was on average 1.0 eV from the measured one and its dE/dP 7 meV per GPa, though a soft crystal's error per GPa can be many times that."}, "caution": "Some of these results are doubtful; see the notes after them.", "structure": {"cell": {"a": 5.785, "b": 11.855, "c": 7.709}, "sites": [["Ba", "8f", 0, 0.1692, 0.0701], ["V", "8f", 0, 0.0549, 0.642], ["N", "8e", 0.25, 0.3838, 0.25], ["N", "8f", 0, 0.1032, 0.412]], "relaxed_in": "r²SCAN", "starting_structure": "a calculated one from the Materials Project"}, "values": {"gap_slope_with_pressure_meV_per_GPa": 12.9, "gap_slope_with_log_volume_eV": -1.2, "least_direct_gap_slope_with_log_volume_eV": 0.93, "hydrostatic_bulk_modulus_GPa": 92.9}, "ground_state": {"method": "r²SCAN", "program": "dft", "energy_above_hull_meV_per_atom": 25, "band_gap_eV": 0.33, "magnetic_order": "none"}, "notes_on_the_results": {"notes": ["With 1% less and more volume (steps of 0.01 in ln V), and the shape and atoms relaxed, the pressure changes by +0.95 and −0.91 GPa, which is a bulk modulus of 92.9 GPa. Each 1% of volume changes a by 0.33%, b by 0.41% and c by 0.26%.", "The r²SCAN gap changes by +12 meV when squeezed and by −12 meV when stretched, so dE/d ln V is −1.20 eV and dE/dP is 12.9 meV per GPa.", "The least direct gap changes by −10 meV when squeezed and by +9 meV when stretched, so its dE/d ln V is 0.93 eV and its dE/dP is −10.0 meV per GPa.", "A slope of under 1 eV in the volume is within the method's error, so even its sign is unsure.", "The remaining notes are on the crystal's structure and ground state.", "In r²SCAN, a gap as narrow as this crystal's is often half the real one, or less."]}, "run_times": {"this_property": ["r²SCAN relaxation in a fixed cell, 6 runs (16 atoms, 160 k-points): from 9 s (1 step) to 19 s (5 steps) on 16 vCPUs (AMD EPYC), summing to 83 s.", "r²SCAN single point with band energies, 3 runs (16 atoms, 96 k-points, bands at 41 k-points): 8 s each on 16 vCPUs (AMD EPYC), summing to 24 s.", "Together these used 29 vCPU-minutes."]}}